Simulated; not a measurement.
{"formula": "Zr4SiC2S", "space_group": "P-6m2", "property": "optical response and colour of a metal", "method": {"name": "r²SCAN", "program": "dft", "known_error": "In our tests on 21 metals, its reflectance near 633 nm missed the measured one by 4 percentage points in the median, but by 19 to 28 in copper, TiN and AuAl₂, and in an earlier test by 38 in VN."}, "notes": ["The spectrum is that of independent particles, without local fields or spin–orbit coupling. The free electrons' damping isn't calculated, but taken as 0.1 eV. The transitions between bands are smeared by 0.1 eV, and their lifetimes, which would smooth peaks and dips, are left out.", "A reflectance is a flat surface's at normal incidence, and the colour is that of its mirror reflection in daylight. They and ε are means over polarisations. The film is free-standing and has that mean ε, and the sunlight is AM1.5G. The sphere is far smaller than the wavelength, and a value for a range is a mean over photon energy.", "The lowest plasmon is taken as the first energy at which ε₁ rises through zero with an ε₂ under 2, or under 5 if that zero is sharp. The strongest peak of energy loss can lie far higher. Over 8 eV ε₁ often grazes zero, so the plasmon can be many eV wide, and another zero could have counted. Its energy hasn't been tested against measurement."], "structure": {"cell": {"a": 3.376, "c": 12.88}, "sites": [["Zr", "2g", 0, 0, 0.3579], ["Zr", "2h", "1/3", "2/3", 0.1625], ["Si", "1a", 0, 0, 0], ["C", "2i", "2/3", "1/3", 0.2609], ["S", "1d", "1/3", "2/3", 0.5]], "relaxed_in": "r²SCAN", "starting_structure": "a calculated one from the Open Quantum Materials Database"}, "values": {"unscreened_plasma_energy_of_free_electrons_eV": 3.53, "least_unscreened_plasma_energy_over_polarisations_eV": 2.51, "polarisation_of_plasmon_and_onset": "across c", "lowest_plasmon_eV": 19.13, "interband_onset_eV": null, "reflectance_percent": {"450 nm": 43, "550 nm": 46, "633 nm": 54, "650 nm": 55}, "permittivity_at_633_nm": {"ε1": -3.5, "ε2": 17}, "interband_ε2": {"0.5 eV": 41, "0.75 eV": 31, "1 eV": 29, "1.25 eV": 27, "1.5 eV": 26, "2 eV": 15, "3 eV": 11, "5 eV": 8.1}, "plasmonic_quality_−ε1/ε2_at_633_nm": 0.21, "colour_CIELAB": {"L*": 75, "a*": 3, "b*": 5, "C*": 6}, "sunlight_absorbed_by_an_opaque_piece_percent": 46, "daylight_through_a_10_nm_film_percent": 32, "width_of_hyperbolic_range_eV": 0.0, "absorption_of_a_small_sphere_in_water_um2_per_um3": {"400 to 700 nm": 17, "700 to 1350 nm": 5.3}, "mean_interband_ε2_from_800_to_2500_nm": 30}, "ground_state": {"method": "r²SCAN", "program": "dft", "energy_above_hull_meV_per_atom": 95, "magnetic_order": "none"}, "notes_on_the_results": {"notes": ["The free electrons' plasma energy is 3.53 eV (3.9 across c and 2.5 along c). The plasmon is given for light polarised across c, where the crystal conducts best. That polarisation's ε₁ first rises through zero at 0.86 eV, but with an ε₂ of 33 that is too damped to count as a plasmon. The lowest zero that is sharp, or has little loss, is the plasmon at 19.13 eV.", "For light polarised across c, the ε₂ of the transitions between bands is already over 1 at 0.3 eV, the lowest energy that is looked at, so no onset is given. A clear window, in which it stays under 1 just above the plasmon, is looked for only where the plasmon lies under 5 eV.", "At 633 nm, by axis, ε is −7.2 + 19i across c and 3.7 + 12i along c. Depending on the polarisation, it reflects 61% across c and 40% along c, a contrast of 21 points.", "The absorption of a small sphere of it in water has no strong, clear peak between 0.5 and 5 eV, but rises to 43 μm² per μm³ by 5 eV. The sphere's plasmon needs ε₁ near −3.5 and a small ε₂.", "From 1.65 eV to 3.06 eV, ε₁ is negative for one polarisation and positive for another, and that is the widest of several such stretches. But to count as hyperbolic it has to be larger in size than ε₂ in both, and no such range is 0.05 eV wide. Within that stretch it comes nearest at 2.01 eV, where ε is −6.5 + 17i across c and 4.3 + 11i along c."]}, "run_times": {"this_property": ["r²SCAN single point with independent-particle optics (8 atoms, 676 k-points, 93 bands, k·p interpolation between the k-points): 93 s on 4 vCPUs (AMD EPYC)."]}}